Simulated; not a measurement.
{"formula": "Ag2CuSbSe4", "space_group": "I-42m", "property": "electric field gradients and quadrupole couplings", "method": {"name": "r²SCAN+rVV10", "program": "dft", "known_error": "In our tests on 74 crystals, 83 quadrupole couplings of various elements lay typically 10% from the measured ones, and within 25% four times in five, though small ones can be far off."}, "notes": ["The gradients are for atoms at rest. Vzz is the tensor's principal value of largest size. A coupling is the size of eQVzz/h, for the isotope's tabulated quadrupole moment Q (Stone, IAEA, INDC(NDS)-0833, 2021).", "Spin–orbit coupling is left out, which can move the gradients at and beside Sb. In our tests it moved some heavy elements' by next to nothing, and Bi's in Bi₂Se₃ by over half.", "The remaining notes are on the crystal's structure and ground state.", "r²SCAN+rVV10 puts Cu's and Ag's filled d levels too high, so such a compound's gap is typically 0.6 to 1.1 eV too narrow, and can close."], "caution": "Some of these results are doubtful; see the notes after them.", "structure": {"cell": {"a": 5.709, "c": 12.429}, "sites": [["Ag", "4d", 0, 0.5, 0.25], ["Cu", "2a", 0, 0, 0], ["Sb", "2b", 0, 0, 0.5], ["Se", "8i", 0.2373, 0.2373, 0.1165]], "relaxed_in": "r²SCAN+rVV10", "starting_structure": "a calculated one from the Alexandria database"}, "values": {"sites": {"Ag": {"Vzz_1e21_V_per_m2": -5.12, "asymmetry": 0.0}, "Cu": {"Vzz_1e21_V_per_m2": 3.05, "asymmetry": 0.0, "Vzz_axis": "along c", "isotope": "63Cu", "quadrupole_coupling_size_MHz": 16.2, "highest_NQR_line_MHz": 8.12}, "Sb": {"Vzz_1e21_V_per_m2": 0.71, "asymmetry": 0.0, "isotope": "121Sb", "quadrupole_coupling_size_MHz": 9.32, "highest_NQR_line_MHz": 2.8}, "Se": {"Vzz_1e21_V_per_m2": 38.4, "asymmetry": 0.25}}}, "ground_state": {"method": "r²SCAN+rVV10", "program": "dft", "energy_above_hull_meV_per_atom": 58, "magnetic_order": "none"}, "notes_on_the_results": {"notes": ["By Löwdin's projections, Cu's d orbitals hold 9.76 electrons, and dxy + dx²−y² − (dxz + dyz)/2 − dz² is +0.06, with z along the axis of Vzz. These counts move charge from anions to cations, so they compare only between sites with like neighbours, and to about 0.03 electron. A positive imbalance makes Vzz more positive, but uneven p orbitals, which aren't counted, often outweigh it.", "At Ag, Sb and Se, a coarser mesh of k-points may change the gradient by up to a quarter, or by 0.04 × 10²¹ V/m² where it is small."]}, "run_times": {"this_property": ["r²SCAN+rVV10 single point with electric field gradients, 2 runs (8 atoms): 15 s (972 k-points) and 19 s (2,025 k-points) on 16 vCPUs (AMD EPYC).", "r²SCAN+rVV10 single point (8 atoms, 432 k-points): 41 s on 4 vCPUs (AMD EPYC).", "Together these used 12 vCPU-minutes."]}}